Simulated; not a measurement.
{"step": "RuO3* → RuO2* + O*", "face": "Ru(10-11)", "about": "Part of a network of reactions for the thermal atomic layer deposition of Ru on itself. The slab was cut from the crystal at rev-vdW-DF2's lattice (a = 2.711, c = 4.276 Å), and is 6.5 Å thick, with its lowest 50% of atoms held. In rev-vdW-DF2 its surface energy is 10% above that of the lowest face that was tried, (0001). In rev-vdW-DF2's tests of this slab with Cl, CO and an adatom, a finer k-mesh than the energies' moved an energy of adsorption by up to 0.02 eV (1.0%), a wider cell (where the site was the same) by 0.008 eV (0.4%), and more held layers by 0.09 eV (4.8%), where the percentages are of those energies' mean size.", "method": "Plane-wave PAW DFT in our DFT code. rev-vdW-DF2 made the structures and vibrations, from starts that learned potentials proposed, and r²SCAN+rVV10, optB88-vdW and RPBE are single points on those structures. optB88-vdW is close kin to rev-vdW-DF2, so their agreement shows little, and RPBE has no dispersion, so it binds large fragments too weakly. A star marks what is adsorbed. Each fragment is alone in its cell on a clean face, where a film that grows is crowded and rough. Energies are electronic, with no zero-point energy unless they say so. The slab is Ru56, with its lowest 28 atoms held, in a cell of 0.93 nm² by 22.5 Å, with a dipole correction. Its k-mesh is 2×2 shifted for structures and 3×3 for energies, which are extrapolated from a Gaussian smearing of 0.2 eV. Each energy had a search for lower electronic states. rev-vdW-DF2's also tested for a magnet, and the other methods have spin only where it found one. Wavenumbers are with the slab held still, so by the reduced mass the stretch of a bond to one of its atoms is too low, by up to about half where that atom is much the lighter. Reactants and products are each at their lowest found, and apart, from runs that aren't among those timed here. Free molecules and solids were relaxed in rev-vdW-DF2 too, in cells and meshes of their own, and each method has one cutoff for them and the slab. Atoms count as bonded within 1.22 times the sum of their covalent radii plus 0.1 Å, and hollows of different stacking aren't told apart.", "search": "The learned potential PET-MAD began 18 scans and 40 guesses with the bonds half made, and refined the lowest, which it also tried at 24 other places. Another learned potential climbed from 32 copies of the lowest tops. DFT tried 3 of the lowest paths, and a lower one may exist. Moves between sites and conformers are taken to be faster than the step. One calculator jumped between all these structures, which is the likely cause of any warning on its trajectory's energy.", "known_errors": ["Against 15 barriers of small molecules on Ru, Rh, Ir and NiAl, derived from measurements (three are those of functionals that match molecular beams, one of them RPBE), the mean absolute error was 0.41 eV (46% of the mean size) in rev-vdW-DF2, 0.50 (55%) in r²SCAN+rVV10, 0.35 (39%) in optB88-vdW and 0.16 (18%) in RPBE. On average rev-vdW-DF2 put the 7 from the gas 0.56 eV (77%) too low, the 5 splittings on the surface 0.29 eV (31%) too low and the 3 recombinations 0.28 eV (22%) too high. In rev-vdW-DF2, 29 differences between them of over 0.2 eV (0.87 on average) were 58% off, and 86% had the right sign. So rev-vdW-DF2 missed our pass mark (0.2 eV and 25%, with differences under 50% off and 85% right in sign). RPBE met it. Trends between faces are barely tested. No measured case had a halogen, a precursor or a large ligand, or was on Mo or a silicide.", "In all 26 whole reactions that were checked against tabulated enthalpies (of metal halides, carbonyls and RuO₄), all four methods put the way from the gaseous precursor to the film too far uphill, by a mean 1.6 to 1.9 eV a molecule (47% to 57% of the mean size). Their spread doesn't show this error, and how it's shared among the steps is unknown.", "A random 162 steps were searched again on PET-MAD alone, about three times as hard and from another seed. In rev-vdW-DF2 its top was over 0.1 eV lower (about 14% of a typical barrier) in 24, and that much higher in 11. Only 10 of the lower ones were converged saddles that lead to the products, and those were at most 0.5 eV lower.", "As a test of the program alone, VASP made r²SCAN+rVV10 single points on the same structures for 1099 steps of smaller fragments without spin. Its barriers differed from our DFT code's by a mean 0.004 eV (0.6% of their mean size), and by at most 0.03."], "outcome": "The top is a saddle that was converged on DFT's forces, with a negative curvature along its mode. DFT relaxations from its two sides gave the structures before and after it. Those could stop at 0.05 eV/Å, so either may be a shelf and no true minimum.", "top_above_the_reactants_eV": {"rev-vdW-DF2": 0.12, "r²SCAN+rVV10": 0.21, "optB88-vdW": 0.1, "RPBE": -0.01, "range": "0.22 eV, 200% of their mean size (0.11 eV without RPBE)"}, "top_above_the_free_molecule_eV": {"rev-vdW-DF2": -5.56, "r²SCAN+rVV10": -6.2, "optB88-vdW": -5.47, "RPBE": -3.99, "range": "2.21 eV, 42% of their mean size (0.73 eV without RPBE)", "signs": "agree"}, "reaction_energy_eV": {"rev-vdW-DF2": -1.32, "r²SCAN+rVV10": -1.35, "optB88-vdW": -1.31, "RPBE": -1.36, "range": "0.05 eV, 4% of their mean size (0.04 eV without RPBE)", "signs": "agree"}, "rates": {"about": "By transition-state theory, at kT/h over the highest in free energy of the top and the two sides, with no tunnelling, diffusion or count of equivalent paths. Where two fragments meet, a constant is per site, and is to be multiplied by both coverages. The adsorbate's atoms vibrate harmonically on a rigid slab, with imaginary modes and those under 50 cm⁻¹ raised to that, which understates the entropy of what is loosely bound.", "°C": [200, 300, 400], "forward": {"rev-vdW-DF2_zero_point_change_to_the_top_eV": -0.02, "rev-vdW-DF2_prefactor_over_the_top_at_300_°C_per_s": "1.2e+13", "log10_rate_constant_per_s": {"rev-vdW-DF2": [12.0, 12.2, 12.3], "r²SCAN+rVV10": [11.0, 11.4, 11.6], "optB88-vdW": [12.2, 12.4, 12.5], "RPBE": [13.0, 13.1, 13.1], "range": [2.0, 1.7, 1.5], "range_without_RPBE": [1.2, 1.0, 0.9]}}, "backward": {"rev-vdW-DF2_zero_point_change_to_the_top_eV": -0.03, "rev-vdW-DF2_prefactor_over_the_top_at_300_°C_per_s": "1.7e+13", "log10_rate_constant_per_s": {"rev-vdW-DF2": [-1.9, 0.8, 2.7], "r²SCAN+rVV10": [-3.2, -0.3, 1.7], "optB88-vdW": [-1.5, 1.1, 2.9], "RPBE": [-1.2, 1.4, 3.2], "range": [2.0, 1.7, 1.5], "range_without_RPBE": [1.7, 1.4, 1.2]}}, "from_the_gas": {"about": "Of an ideal gas that is trapped at every collision, and then either leaves or takes this step, on 15 sites a nm².", "collisions_per_site_and_s_at_10_Pa": [6600.0, 6000.0, 5500.0], "log10_chance_per_collision": {"rev-vdW-DF2": [0.0, 0.0, 0.0], "r²SCAN+rVV10": [0.0, 0.0, 0.0], "optB88-vdW": [0.0, 0.0, 0.0], "RPBE": [0.0, 0.0, 0.0], "range": [0.0, 0.0, 0.0], "range_without_RPBE": [0.0, 0.0, 0.0]}}}, "in_rev-vdW-DF2": {"apart": {"RuO3*": "Ru to 4 Ru; O to 2 Ru (×3)", "RuO2*": "Ru to 4 Ru; O to 2 Ru (×2)", "O*": "O to 3 Ru"}, "along_the_path": {"before": {"eV_against_the_top_on_the_structures_mesh": -0.06, "parting_Ru1–O2_Å": 2.04, "bonded": "Ru to 4 Ru; O to 2 Ru (×2); O to 1 Ru"}, "top": {"eV_against_the_top_on_the_structures_mesh": 0.0, "parting_Ru1–O2_Å": 2.28, "bonded": "Ru to 4 Ru; O to 2 Ru (×2); O to 1 Ru"}, "after": {"eV_against_the_top_on_the_structures_mesh": -0.47, "parting_Ru1–O2_Å": 3.09, "bonded": "Ru to 4 Ru; O to 3 Ru; O to 1 Ru; O to 2 Ru"}}, "at_the_top": {"bonds_to_the_slab_Å": {"Ru1–Ru(s)": [2.51, 2.54, 2.64, 2.71], "O2–Ru(s)": [1.99, 2.03], "O3–Ru(s)": [1.96], "O4–Ru(s)": [2.02, 2.07]}, "own_bonds_Å": {"Ru1–O2": 2.28, "Ru1–O3": 1.85, "Ru1–O4": 1.93}, "bader_charge_e": -1.58, "bader_charges_e": {"Ru1": 0.89, "O2": -0.86, "O3": -0.77, "O4": -0.84}, "work_function_eV": {"clean": 5.2, "with_it": 5.35}, "d_band_centre_of_the_bonded_atoms_when_clean_eV": -1.38, "largest_move_of_a_slab_atom_Å": 0.19, "wavenumbers_cm-1": "183i 103 120 129 197 295 302 365 394 513 563 646", "structure_Å": "Ru1 0.00 0.00 1.62; O2 2.15 -0.73 1.41; O3 -1.26 -1.28 2.06; O4 0.10 1.92 1.47; Ru(s) 1.14 1.62 -0.23; Ru(s) 1.20 -1.18 -0.28; Ru(s) -1.48 1.63 0.16; Ru(s) -1.54 -1.29 0.12; Ru(s) 3.38 0.18 0.08"}}, "notes": ["No barrier was sought between the gas and its adsorbed state."], "run_times": ["a search for a fragment's poses with the learned potential PET-MAD (60 atoms): 330 s on 16 vCPUs (AMD EPYC).", "a search for a step's saddles with the learned potential PET-MAD (60 atoms): 811 s on 16 vCPUs (Intel Xeon).", "rev-vdW-DF2 search for a saddle and its ends in our DFT code, with the learned potential PET-MAD choosing the steps (60 atoms): 433 s on 16 vCPUs (AMD EPYC).", "rev-vdW-DF2 relaxation of a slab in our DFT code (56 atoms): 27 s on 16 vCPUs (AMD EPYC).", "rev-vdW-DF2 single point on a slab in our DFT code, with a search for lower electronic states, 3 runs (56 to 60 atoms): 19 to 700 s each on 16 vCPUs (AMD EPYC, Intel Xeon).", "r²SCAN+rVV10 single point on a slab in our DFT code, with a search for lower electronic states, 2 runs (56 to 60 atoms): 134 to 170 s each on 16 vCPUs (AMD EPYC, Intel Xeon).", "optB88-vdW single point on a slab in our DFT code, with a search for lower electronic states, 2 runs (56 to 60 atoms): 39 to 45 s each on 16 vCPUs (AMD EPYC).", "RPBE single point on a slab in our DFT code, with a search for lower electronic states, 2 runs (56 to 60 atoms): 65 to 93 s each on 16 vCPUs (Intel Xeon).", "searches for saddles and their ends with a learned potential, and not DFT (60 atoms): 49 s on one shared H100.", "rev-vdW-DF2 force constants of an adsorbate by finite differences in our DFT code (60 atoms): 259 s on 16 vCPUs (AMD EPYC)."]}